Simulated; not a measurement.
{"material": "amorphous SiO₂/largely crystalline HfO₂ with an oxide layer of 75% Y and 25% Sc", "family": "dipole layers between amorphous silica and largely crystalline hafnia", "design": {"dopant": "Y", "codopant": "Sc", "share": 25}, "added_cations_1e14_per_cm2": {"Sc": 1.81, "Y": 5.44}, "method": "Learned potentials made this structure. NEP89 quenched the two films, and PET-MAD relaxed them, and then, with every mass set to 25 u, melted the middle of the stack at 5000 K, held it at 3200 K for 4.5 ps, cooled it to 1400 K in 9 ps and then to 100 K, and relaxed it. r²SCAN at 500 eV (PAW, Γ point, dipole correction) then relaxed it for up to 12 steps, towards 0.12 eV/Å. Atoms tagged 0 stayed where the potentials put them, and those tagged 2 moved as one body. The undoped stacks' and crystalline oxides' values were calculated beforehand in the DFT code, with the same PAW files. A threshold shift is the vacuum step of a blank, which is the same stack with a layer of HfO₂, less this stack's.", "check_against_measurements": "This method missed its check: for six elements, differences between mean shifts were 0.32 V off, where 0.25 was allowed and predicting no change gives 0.44. That supports a large change's direction, and not its size. The other quantities are unchecked. Measured with Sc alone, in other stacks: −0.05 V for a whole film of its oxide, with fixed charge taken out (Adachi et al., ECS Transactions 11(4), 157, 2007). Measured with Y alone, in other stacks: −0.14 V for 0.1 nm of its oxide, and −0.22 V for 0.7 nm (Zheng et al., IEEE Transactions on Electron Devices, 2022).", "limits": "There is no silicon channel, gate metal or fixed charge, and the layer was put at the interface by hand. The potentials have no explicit long-range electrostatics. PET-MAD's energies favour large dipoles more than r²SCAN's do, so it probably exaggerates differences between layers. The slab's free faces can set its gap. The melt's height is fixed by an assumed volume for each oxide, which the added thickness mostly repeats.", "note": "This is one small glass. Its step scatters from glass to glass by 0.6 to 1.2 V, depending on the layer, so only the mean of many is a prediction. A state's shares are as the DFT code divides it among the atoms, and another division would give other shares.", "zero_of_the_shifts": "The blank only adds HfO₂ to HfO₂, which should shift nothing, yet its vacuum step lies 0.26 ± 0.05 V from that of the stack with no layer, for an unknown cause. So the zero of these shifts is unsure by about that much, and those from the blank were mostly more negative than the measured ones.", "threshold_shift_of_all_cells_V": {"mean": -0.371, "standard_error": 0.071, "cells": 128, "mean_from_the_stack_with_no_layer": -0.106}, "r2SCAN": {"vacuum_step_hafnia_less_silica_eV": -2.81, "slab_gap_eV": 3.396, "highest_filled_state_shares": {"O": 0.94, "Si": 0.04, "Hf": 0.0, "Y": 0.02, "Sc": 0.0}, "lowest_empty_state_shares": {"O": 0.4, "Si": 0.0, "Hf": 0.6, "Y": 0.0, "Sc": 0.0}, "threshold_shift_V": 1.388, "largest_force_left_eV_per_angstrom": 0.127, "dopants": {"Sc": {"effective_coordination_number": 5.68, "oxygen_bond_angstrom": 2.15, "share_of_its_oxygens_on_Si": 0.82, "share_of_its_oxygens_on_Hf": 0.27}, "Y": {"effective_coordination_number": 4.95, "oxygen_bond_angstrom": 2.234, "share_of_its_oxygens_on_Si": 0.79, "share_of_its_oxygens_on_Hf": 0.25}}, "Si_O_Si_bridges": 37, "oxygens_on_one_Si": 22, "O_O_bonds": 0}, "structure_from_the_learned_potentials": {"cell_angstrom": [10.5, 10.5, 29.0], "elements": "O O Si O O O O O O Si Si O Si Si Si O O O Si O O O Si O O O Si Si O O Si O O O Si O Si O O Si O O O O O Si O Si O Si Si O O Si Si Si O O O O O Si O O O O Si Si O O O O Hf Hf O Hf O O Hf O Hf O O Hf Hf O Hf O Hf O O O O O O Hf O O O O O Hf O Hf O O Hf Hf O O Hf O O O O O O O O O Hf O O O O Hf O O Hf Hf Hf O O Hf O Hf Hf O O O O O Hf O O Y O Y O Y Sc O O O O O O O Sc O Y Y O Y", "tags": "10000100011111010100010000011110100100011101110110011100100100010010101011121212111122212122221111112211112121212221212212112212111122222222112211111111111111111111", "positions_angstrom": [[5.166, 4.428, 10.17], [2.27, 1.735, 8.401], [4.449, 5.534, 6.203], [8.019, 7.15, 5.21], [8.524, 3.012, 6.435], [9.834, 6.44, 10.236], [5.318, 6.712, 5.462], [0.569, 9.319, 8.65], [6.514, 10.289, 7.701], [2.877, 0.787, 9.575], [4.051, 1.218, 15.322], [5.843, 8.794, 9.782], [9.804, 3.443, 10.17], [10.09, 9.946, 14.002], [6.81, 8.898, 8.518], [5.349, 6.56, 14.563], [5.598, 1.404, 5.838], [8.341, 9.049, 9.128], [6.651, 0.181, 6.102], [6.735, 7.722, 7.408], [9.37, 0.597, 7.854], [7.988, 2.796, 14.341], [8.494, 4.187, 7.548], [1.124, 5.967, 8.326], [9.398, 8.479, 6.901], [2.342, 7.92, 7.179], [1.857, 1.486, 6.813], [0.548, 1.232, 11.659], [5.867, 2.705, 12.059], [3.375, 2.345, 16.383], [6.399, 5.466, 14.081], [7.057, 4.287, 8.248], [4.231, 1.144, 10.299], [2.818, 5.676, 6.109], [5.484, 4.293, 8.592], [0.711, 4.224, 10.461], [4.62, 2.615, 6.335], [8.17, 0.663, 5.666], [8.886, 5.684, 7.131], [7.355, 9.38, 13.105], [3.152, 1.359, 14.013], [10.356, 5.816, 13.343], [1.88, 10.378, 6.581], [3.889, 10.305, 16.059], [9.878, 1.861, 10.65], [0.799, 5.886, 9.927], [4.791, 5.529, 7.798], [0.622, 6.926, 14.356], [5.641, 1.522, 15.031], [1.972, 9.331, 7.814], [1.638, 6.504, 6.859], [6.296, 5.231, 12.439], [8.455, 9.886, 14.216], [5.177, 4.13, 11.781], [9.27, 1.555, 6.531], [6.573, 7.714, 5.788], [1.748, 0.652, 10.767], [0.367, 1.914, 6.254], [4.869, 4.063, 5.603], [7.794, 8.009, 12.444], [4.868, 2.918, 7.937], [9.285, 6.987, 6.249], [3.149, 9.836, 8.806], [5.532, 8.519, 17.742], [9.59, 3.572, 8.576], [6.321, 9.27, 5.316], [6.634, 2.778, 15.24], [9.541, 9.507, 8.157], [10.271, 0.057, 12.468], [3.066, 2.214, 6.016], [1.925, 6.263, 11.0], [0.346, 6.641, 5.858], [1.723, 4.437, 19.662], [10.34, 6.973, 18.131], [10.34, 0.387, 20.053], [3.325, 0.756, 22.252], [8.584, 0.403, 18.012], [8.575, 9.848, 21.774], [5.154, 9.748, 19.555], [6.823, 7.443, 23.787], [10.344, 1.574, 17.886], [9.014, 2.769, 18.912], [8.503, 5.66, 18.018], [5.092, 4.633, 19.702], [10.324, 6.004, 22.264], [3.321, 4.63, 23.737], [8.578, 3.339, 23.36], [7.946, 5.625, 14.399], [5.076, 8.591, 23.358], [6.878, 5.844, 20.136], [1.576, 7.12, 21.971], [5.073, 1.874, 21.967], [5.075, 7.122, 21.969], [3.322, 9.88, 23.72], [3.468, 8.555, 19.575], [8.688, 9.58, 19.63], [1.484, 8.17, 18.026], [10.325, 8.303, 19.831], [1.55, 0.362, 18.008], [1.651, 5.634, 18.096], [10.323, 7.442, 23.786], [3.325, 6.003, 22.264], [3.619, 3.366, 19.282], [7.085, 1.753, 18.457], [6.933, 0.494, 20.132], [10.442, 2.725, 16.324], [6.824, 6.006, 22.261], [3.148, 1.642, 18.299], [10.328, 2.189, 23.78], [8.625, 8.174, 18.001], [8.575, 8.594, 23.358], [6.848, 8.5, 19.916], [8.58, 4.598, 21.781], [1.579, 1.874, 21.962], [1.57, 9.845, 21.773], [3.311, 5.784, 20.134], [6.827, 9.886, 23.73], [3.466, 7.022, 16.312], [5.08, 9.846, 21.774], [10.329, 4.632, 23.738], [1.532, 9.56, 19.599], [3.325, 2.186, 23.787], [1.283, 2.713, 18.843], [3.774, 4.446, 12.579], [5.07, 4.596, 21.781], [5.074, 3.339, 23.362], [5.149, 5.912, 18.188], [6.825, 4.632, 23.732], [3.213, 7.024, 18.224], [6.896, 7.154, 18.447], [8.479, 4.499, 19.647], [10.34, 5.472, 19.967], [8.573, 7.123, 21.969], [10.327, 0.754, 22.254], [6.825, 2.192, 23.783], [1.575, 8.589, 23.358], [6.825, 0.757, 22.255], [3.327, 7.44, 23.79], [10.324, 9.884, 23.729], [8.576, 1.874, 21.967], [0.174, 8.432, 14.025], [3.272, 0.503, 20.082], [1.577, 3.338, 23.36], [1.575, 4.594, 21.779], [0.31, 0.421, 15.027], [7.881, 2.14, 12.246], [7.036, 2.839, 16.794], [3.471, 5.228, 15.008], [5.792, 9.316, 13.6], [9.72, 4.488, 15.206], [1.428, 2.101, 14.656], [0.862, 2.449, 12.685], [6.642, 3.357, 19.607], [5.744, 4.129, 14.856], [8.605, 3.961, 11.129], [0.069, 6.522, 15.903], [5.156, 0.931, 18.325], [1.552, 4.138, 14.589], [1.75, 4.866, 12.43], [2.157, 6.604, 13.94], [5.238, 10.111, 11.299], [8.578, 6.153, 11.945], [7.248, 0.087, 11.965], [4.901, 8.529, 15.529]]}, "structure_after_r2SCAN": {"cell_angstrom": [10.5, 10.5, 29.0], "elements": "O O Si O O O O O O Si Si O Si Si Si O O O Si O O O Si O O O Si Si O O Si O O O Si O Si O O Si O O O O O Si O Si O Si Si O O Si Si Si O O O O O Si O O O O Si Si O O O O Hf Hf O Hf O O Hf O Hf O O Hf Hf O Hf O Hf O O O O O O Hf O O O O O Hf O Hf O O Hf Hf O O Hf O O O O O O O O O Hf O O O O Hf O O Hf Hf Hf O O Hf O Hf Hf O O O O O Hf O O Y O Y O Y Sc O O O O O O O Sc O Y Y O Y", "tags": "10000100011111010100010000011110100100011101110110011100100100010010101011121212111122212122221111112211112121212221212212112212111122222222112211111111111111111111", "positions_angstrom": [[5.241, 4.395, 10.174], [2.27, 1.735, 8.401], [4.449, 5.534, 6.203], [8.019, 7.15, 5.21], [8.524, 3.012, 6.435], [10.101, 6.509, 10.318], [5.318, 6.712, 5.462], [0.569, 9.319, 8.65], [6.514, 10.289, 7.701], [2.968, 0.787, 9.52], [4.473, 1.088, 14.852], [5.884, 8.927, 9.829], [9.987, 3.418, 10.113], [10.407, 9.854, 14.051], [6.81, 8.898, 8.518], [5.688, 6.502, 14.217], [5.598, 1.404, 5.838], [8.348, 9.031, 9.122], [6.651, 0.181, 6.102], [6.735, 7.722, 7.408], [9.37, 0.597, 7.854], [8.352, 2.799, 14.263], [8.494, 4.187, 7.548], [1.124, 5.967, 8.326], [9.398, 8.479, 6.901], [2.342, 7.92, 7.179], [1.857, 1.486, 6.813], [0.796, 1.242, 11.621], [6.105, 2.465, 11.836], [3.726, 2.219, 15.841], [6.74, 5.36, 13.955], [7.057, 4.287, 8.248], [4.314, 1.246, 10.186], [2.818, 5.676, 6.109], [5.484, 4.293, 8.592], [0.89, 4.198, 10.358], [4.62, 2.615, 6.335], [8.17, 0.663, 5.666], [8.886, 5.684, 7.131], [7.698, 9.375, 12.983], [3.517, 0.976, 13.593], [10.698, 5.72, 13.22], [1.88, 10.378, 6.581], [4.424, 10.331, 15.886], [10.098, 1.838, 10.634], [1.003, 5.878, 9.922], [4.791, 5.529, 7.798], [1.034, 6.833, 14.142], [6.033, 1.494, 14.579], [1.972, 9.331, 7.814], [1.638, 6.504, 6.859], [6.653, 4.942, 12.359], [8.767, 9.822, 14.187], [5.442, 3.94, 11.71], [9.27, 1.555, 6.531], [6.573, 7.714, 5.788], [1.908, 0.549, 10.747], [0.367, 1.914, 6.254], [4.869, 4.063, 5.603], [8.12, 7.966, 12.429], [4.868, 2.918, 7.937], [9.285, 6.987, 6.249], [3.149, 9.836, 8.806], [6.198, 8.072, 17.306], [9.59, 3.572, 8.576], [6.321, 9.27, 5.316], [6.96, 2.714, 15.093], [9.541, 9.507, 8.157], [10.598, 0.182, 12.634], [3.066, 2.214, 6.016], [2.231, 6.149, 10.906], [0.346, 6.641, 5.858], [2.527, 3.851, 19.092], [11.086, 6.496, 17.798], [11.068, -0.089, 19.553], [4.107, 0.24, 21.738], [9.263, -0.094, 17.504], [9.356, 9.332, 21.259], [5.9, 9.26, 19.094], [7.605, 6.927, 23.272], [11.033, 1.036, 17.23], [9.72, 2.254, 18.345], [9.281, 5.082, 17.434], [5.878, 4.06, 19.16], [11.106, 5.488, 21.749], [4.102, 4.113, 23.222], [9.36, 2.823, 22.845], [8.265, 5.582, 14.344], [5.858, 8.074, 22.843], [7.666, 5.341, 19.578], [2.358, 6.604, 21.456], [5.855, 1.358, 21.452], [5.857, 6.606, 21.454], [4.104, 9.364, 23.206], [4.233, 8.072, 19.232], [9.414, 9.092, 19.137], [2.237, 7.63, 17.769], [11.017, 7.836, 19.442], [2.25, -0.187, 17.504], [2.501, 5.095, 17.573], [11.105, 6.926, 23.272], [4.107, 5.487, 21.749], [4.402, 2.837, 18.674], [7.819, 1.27, 18.056], [7.707, -0.027, 19.658], [10.968, 2.566, 15.963], [7.606, 5.49, 21.746], [3.871, 1.064, 17.681], [11.11, 1.673, 23.265], [9.358, 7.65, 17.58], [9.357, 8.077, 22.844], [7.572, 7.985, 19.424], [9.362, 4.082, 21.266], [2.361, 1.357, 21.447], [2.352, 9.329, 21.258], [4.118, 5.213, 19.654], [7.609, 9.369, 23.215], [3.988, 6.867, 16.025], [5.862, 9.33, 21.26], [11.111, 4.116, 23.223], [2.255, 9.12, 19.15], [4.107, 1.67, 23.272], [2.022, 2.167, 18.253], [4.094, 4.235, 12.583], [5.852, 4.08, 21.266], [5.856, 2.823, 22.847], [5.88, 5.425, 17.687], [7.607, 4.116, 23.217], [4.004, 6.561, 17.913], [7.612, 6.673, 17.934], [9.254, 3.969, 19.128], [11.118, 4.954, 19.444], [9.355, 6.606, 21.455], [11.108, 0.238, 21.739], [7.606, 1.676, 23.268], [2.357, 8.073, 22.843], [7.606, 0.241, 21.74], [4.109, 6.924, 23.275], [11.106, 9.367, 23.214], [9.358, 1.357, 21.452], [0.523, 8.355, 13.911], [3.986, 0.037, 19.55], [2.359, 2.822, 22.845], [2.357, 4.078, 21.264], [0.667, 0.192, 15.208], [8.18, 2.108, 12.187], [7.25, 2.605, 16.657], [3.815, 5.072, 14.809], [6.128, 9.381, 13.463], [10.07, 4.395, 15.128], [1.888, 2.078, 14.442], [1.223, 2.511, 12.533], [7.457, 2.812, 19.34], [6.084, 4.086, 14.815], [8.846, 3.932, 11.127], [0.64, 6.363, 15.696], [5.922, 0.428, 17.91], [1.931, 4.049, 14.398], [2.05, 4.722, 12.281], [2.549, 6.516, 13.709], [5.468, 10.403, 11.304], [8.85, 6.102, 11.925], [7.648, 0.064, 11.85], [5.3, 8.387, 15.238]]}, "run_times": ["melt and quench of 2 cells with the learned potential PET-MAD, 64 runs (164 atoms): 2,374 to 6,176 s each on 4 vCPUs (AMD EPYC, Intel Xeon).", "r²SCAN relaxation, 128 runs (164 atoms): 116 to 1,543 s each on 16 vCPUs (AMD EPYC, Intel Xeon).", "HSE06 single point, 4 runs (164 atoms): 417 to 856 s each on 16 vCPUs (AMD EPYC, Intel Xeon)."]}